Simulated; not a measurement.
{"formula": "C14H10ClNO2", "space_group": "P-1", "property": "electric field gradients and quadrupole couplings", "method": {"name": "r²SCAN+rVV10", "program": "dft", "known_error": "In our tests on 74 crystals, 83 quadrupole couplings of various elements lay typically 10% from the measured ones, and within 25% four times in five, though small ones can be far off."}, "notes": ["The gradients are for atoms at rest. Vzz is the tensor's principal value of largest size. A coupling is the size of eQVzz/h, for the isotope's tabulated quadrupole moment Q (Stone, IAEA, INDC(NDS)-0833, 2021). A site's number counts its element's sites in the structure's order.", "Our tests had no ²H, and no ¹⁴N in a molecule. Where water or a CH₃, NH₃ or NH₄ group turns, a measured coupling is an average, and can be far smaller.", "The remaining notes are on the crystal's structure and ground state.", "In a crystal of molecules, the gap in r²SCAN+rVV10 was typically 35 to 45% narrower than by G₀W₀ in our tests."], "caution": "Some of these results are doubtful; see the notes after them.", "values": {"sites": {"C1": {"Vzz_1e21_V_per_m2": -2.12, "asymmetry": 0.51}, "C2": {"Vzz_1e21_V_per_m2": 2.67, "asymmetry": 0.18}, "C3": {"Vzz_1e21_V_per_m2": 3.15, "asymmetry": 0.06}, "C4": {"Vzz_1e21_V_per_m2": 2.73, "asymmetry": 0.16}, "C5": {"Vzz_1e21_V_per_m2": 2.28, "asymmetry": 0.46}, "C6": {"Vzz_1e21_V_per_m2": 3.17, "asymmetry": 0.72}, "C7": {"Vzz_1e21_V_per_m2": 2.91, "asymmetry": 0.17}, "C8": {"Vzz_1e21_V_per_m2": -2.33, "asymmetry": 0.23}, "C9": {"Vzz_1e21_V_per_m2": -3.28, "asymmetry": 0.84}, "C10": {"Vzz_1e21_V_per_m2": 2.61, "asymmetry": 0.56}, "C11": {"Vzz_1e21_V_per_m2": 3.85, "asymmetry": 0.34}, "C12": {"Vzz_1e21_V_per_m2": 2.28, "asymmetry": 0.35}, "C13": {"Vzz_1e21_V_per_m2": 3.07, "asymmetry": 0.11}, "C14": {"Vzz_1e21_V_per_m2": 2.72, "asymmetry": 0.13}, "H1": {"Vzz_1e21_V_per_m2": 2.79, "asymmetry": 0.07, "isotope": "2H", "quadrupole_coupling_size_MHz": 0.193, "highest_NQR_line_MHz": 0.148}, "H2": {"Vzz_1e21_V_per_m2": 2.87, "asymmetry": 0.06, "isotope": "2H", "quadrupole_coupling_size_MHz": 0.199, "highest_NQR_line_MHz": 0.152}, "H3": {"Vzz_1e21_V_per_m2": 2.89, "asymmetry": 0.07, "isotope": "2H", "quadrupole_coupling_size_MHz": 0.2, "highest_NQR_line_MHz": 0.153}, "H4": {"Vzz_1e21_V_per_m2": 2.88, "asymmetry": 0.06, "isotope": "2H", "quadrupole_coupling_size_MHz": 0.199, "highest_NQR_line_MHz": 0.152}, "H5": {"Vzz_1e21_V_per_m2": 2.54, "asymmetry": 0.09, "isotope": "2H", "quadrupole_coupling_size_MHz": 0.176, "highest_NQR_line_MHz": 0.135}, "H6": {"Vzz_1e21_V_per_m2": 2.84, "asymmetry": 0.08, "isotope": "2H", "quadrupole_coupling_size_MHz": 0.197, "highest_NQR_line_MHz": 0.151}, "H7": {"Vzz_1e21_V_per_m2": 2.64, "asymmetry": 0.1, "isotope": "2H", "quadrupole_coupling_size_MHz": 0.182, "highest_NQR_line_MHz": 0.141}, "H8": {"Vzz_1e21_V_per_m2": 2.79, "asymmetry": 0.06, "isotope": "2H", "quadrupole_coupling_size_MHz": 0.193, "highest_NQR_line_MHz": 0.148}, "H9": {"Vzz_1e21_V_per_m2": 2.86, "asymmetry": 0.07, "isotope": "2H", "quadrupole_coupling_size_MHz": 0.198, "highest_NQR_line_MHz": 0.152}, "H10": {"Vzz_1e21_V_per_m2": 2.87, "asymmetry": 0.05, "isotope": "2H", "quadrupole_coupling_size_MHz": 0.198, "highest_NQR_line_MHz": 0.151}, "O1": {"Vzz_1e21_V_per_m2": -12.1, "asymmetry": 0.56, "isotope": "17O", "quadrupole_coupling_size_MHz": 7.5, "highest_NQR_line_MHz": 2.13}, "O2": {"Vzz_1e21_V_per_m2": 14.6, "asymmetry": 0.44, "isotope": "17O", "quadrupole_coupling_size_MHz": 9.05, "highest_NQR_line_MHz": 2.62}, "N": {"Vzz_1e21_V_per_m2": -8.51, "asymmetry": 0.08, "isotope": "14N", "quadrupole_coupling_size_MHz": 4.21, "highest_NQR_line_MHz": 3.24}, "Cl": {"Vzz_1e21_V_per_m2": 35.8, "asymmetry": 0.1, "Vzz_axis": "towards a neighbouring C", "isotope": "35Cl", "quadrupole_coupling_size_MHz": 70.7, "highest_NQR_line_MHz": 35.4}}}, "structure": {"cell": {"a": 5.725, "b": 8.587, "c": 12.289, "alpha": 76.83, "beta": 84.52, "gamma": 73.78}, "sites": [["C", "2i", 0.0147, 0.3574, 0.1638], ["C", "2i", 0.038, 0.0533, 0.6548], ["C", "2i", 0.0543, 0.1586, 0.5518], ["C", "2i", 0.0979, 0.3038, 0.8472], ["C", "2i", 0.1016, 0.5898, 0.2116], ["C", "2i", 0.1595, 0.4193, 0.2179], ["C", "2i", 0.154, 0.7295, 0.4965], ["C", "2i", 0.1795, 0.7838, 0.9117], ["C", "2i", 0.1874, 0.5322, 0.892], ["C", "2i", 0.1863, 0.9429, 0.2897], ["C", "2i", 0.2074, 0.0459, 0.1741], ["C", "2i", 0.2503, 0.3635, 0.8999], ["C", "2i", 0.3793, 0.7256, 0.4417], ["C", "2i", 0.3952, 0.8326, 0.3394], ["H", "2i", 0.1353, 0.1714, 0.853], ["H", "2i", 0.1413, 0.6469, 0.5769], ["H", "2i", 0.2019, 0.9675, 0.6921], ["H", "2i", 0.2299, 0.152, 0.5089], ["H", "2i", 0.1934, 0.9771, 0.1111], ["H", "2i", 0.2146, 0.6381, 0.2539], ["H", "2i", 0.3837, 0.0738, 0.1593], ["H", "2i", 0.4076, 0.2823, 0.9452], ["H", "2i", 0.4286, 0.1714, 0.7027], ["H", "2i", 0.4565, 0.36, 0.5211], ["O", "2i", 0.2438, 0.8915, 0.9396], ["O", "2i", 0.3048, 0.6197, 0.9378], ["N", "2i", 0.0174, 0.2013, 0.149], ["Cl", "2i", 0.4044, 0.291, 0.2956]], "relaxed_in": "r²SCAN+rVV10", "starting_structure": "a measured one from the Crystallography Open Database"}, "ground_state": {"method": "r²SCAN+rVV10", "program": "dft", "energy_above_hull_meV_per_atom": 255, "magnetic_order": "none"}, "notes_on_the_results": {"notes": ["By Löwdin's projections, Cl's p orbital along the axis of Vzz holds 1.27 electrons, and the two across it 1.94 each on average. These counts move charge from anions to cations, so they compare only between sites with like neighbours, and to about 0.03 electron. In our tests such counts followed large changes of a gradient, but not always those of about 10%.", "Where the asymmetry is near 1, Vzz's sign and axis say little."]}, "run_times": {"this_property": ["r²SCAN+rVV10 single point with electric field gradients (56 atoms, 96 k-points): 43 s on 16 vCPUs (Intel Xeon).", "r²SCAN+rVV10 single point (56 atoms, 96 k-points): 58 s on 16 vCPUs (Intel Xeon).", "Together these used 27 vCPU-minutes."]}}